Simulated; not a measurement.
{"formula": "TbVO4", "space_group": "I4_1/amd", "property": "the elastic constants, and the bulk, shear and Young's moduli, in HSE06", "method": {"name": "small strains in HSE06, starting from the crystal as relaxed in HSE06", "program": "dft", "run_in": "HSE06", "as_run": ["The DFT code strained the relaxed crystal in HSE06. Its stresses are corrected for a coarse k-mesh by runs of r²SCAN."], "in_general": "The crystal is relaxed in HSE06, with D3 dispersion if its ground state is in HSE06+D3 or has layers, chains or molecules, and strained slightly along each independent direction, in its magnetic order. Each cell's atoms are relaxed on a coarse k-mesh, and r²SCAN's change of stress on a fine one corrects for that, except in magnetic, correlated or nearly gapless insulators. The moduli are Hill's means at 0 K. The DFT code relaxes the crystal and each strained cell's atoms, and gives the stresses. Our own scripts combine them and fit the constants.", "caveats": ["Our PAW files hold the 4f electrons of Tb in the core, as those of a trivalent ion, so its 4f moments and levels are left out unless a method treats that shell by name."]}, "notes": ["The DFT code strained the relaxed crystal in HSE06. Its stresses are corrected for a coarse k-mesh by runs of r²SCAN."], "caution": "Some of these results are doubtful; see the notes after them.", "values": {"bulk_modulus_in_HSE06_in_GPa": 138, "shear_modulus_in_HSE06_in_GPa": 53, "Young's_modulus_in_HSE06_in_GPa": 141}, "structure": {"origin_choice": 2, "cell": {"a": 7.161, "c": 6.276}, "sites": [["Tb", "4a", 0, 0.75, 0.125], ["V", "4b", 0, 0.25, 0.375], ["O", "16h", 0, 0.0679, 0.2024]], "relaxed_in": "HSE06", "starting_structure": "a measured one from the Crystallography Open Database"}, "notes_on_the_results": {"notes": ["Elastic constants in GPa (atoms relaxed under strains of about 1%, x along a and y in the plane of a and b): C₁₁ = 248, C₁₂ = 45.4, C₁₃ = 87.9, C₃₃ = 330, C₄₄ = 49.5, C₆₆ = 17.8.", "A polycrystal, by Hill's mean: bulk modulus 138 GPa, shear modulus 53.2 GPa, Young's modulus 141 GPa, Poisson's ratio 0.33. The crystal is so anisotropic that the mean is only a rough guide, since Reuss's and Voigt's bounds put the shear modulus between 42.8 and 63.7 GPa.", "Held at HSE06's lattice and not its own, and with its atoms relaxed, r²SCAN gives a bulk modulus of 143 GPa and a shear modulus of 53.1 GPa."]}, "run_times": {"this_calculation": ["r²SCAN relaxation in a fixed cell for the elastic constants (12 atoms, 5×5×5 k-mesh, 4 steps): 10 s on 4 vCPUs (AMD EPYC).", "r²SCAN relaxation in a fixed cell for the elastic constants, 4 runs (12 atoms, 5×5×5 k-mesh): from 11 s to 16 s (both of those: 5 steps) on 16 vCPUs, summing to 49 s.", "HSE06 relaxation in a fixed cell for the elastic constants, 4 runs (12 atoms, 3×3×3 k-mesh): from 77 s (3 steps) to 3.0 min (5 steps) on 16 vCPUs, summing to 7.9 min.", "r²SCAN single point for the elastic constants, 8 runs (12 atoms): from 4 s (3×3×3 k-mesh) to 17 s (5×5×5 k-mesh) on 4 vCPUs, summing to 91 s.", "Together these used 2.4 vCPU-hours."]}}